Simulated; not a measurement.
{"formula": "C15H19NO5", "space_group": "P-1", "property": "spin–orbit splittings at the band edges", "method": {"name": "r²SCAN with spin–orbit coupling", "program": "dft", "known_error": "In our tests on 11 semiconductors with no atom heavier than tellurium, r²SCAN's split-off energies were typically 5% under the measured ones (in Carrier and Wei, arXiv:cond-mat/0403409), while its gaps are usually too narrow, and its spin splittings have had only one test against measurement (Sakano et al., arXiv:1205.3005)."}, "notes": ["The bands, and so the gap, were made self-consistent with spin–orbit coupling, with no atom moved.", "The crystal has an inversion, which with time reversal keeps every level twofold, so no band's spins are split.", "Coordinates of k are in the reciprocal axes of the conventional cell.", "The remaining notes are on the crystal's structure and ground state.", "In a crystal of molecules, the gap in r²SCAN+rVV10 was typically 35 to 45% narrower than by G₀W₀ in our tests."], "values": {"r²SCAN_gap_without_the_coupling_eV": 2.48, "r²SCAN_gap_with_the_coupling_eV": 2.48, "valence_top_at": "zone-boundary point k = (0, 0.5, 0)", "conduction_bottom_at": "zone-boundary point k = (0.5, 0.5, 0)", "valence_spin_splitting_meV": 0, "valence_spin_splitting_coefficient_α_eV_Å": 0, "conduction_spin_splitting_meV": 0, "conduction_spin_splitting_coefficient_α_eV_Å": 0}, "structure": {"cell": {"a": 7.055, "b": 7.186, "c": 15.199, "alpha": 90.18, "beta": 86.51, "gamma": 62.31}, "sites": [["C", "2i", 0.0172, 0.4849, 0.2781], ["C", "2i", 0.0605, 0.8558, 0.6214], ["C", "2i", 0.1429, 0.1177, 0.4205], ["C", "2i", 0.1663, 0.4969, 0.1359], ["C", "2i", 0.2023, 0.3696, 0.6773], ["C", "2i", 0.2013, 0.6261, 0.067], ["C", "2i", 0.2068, 0.4066, 0.3361], ["C", "2i", 0.2166, 0.808, 0.0875], ["C", "2i", 0.2301, 0.5515, 0.9797], ["C", "2i", 0.2491, 0.4491, 0.5904], ["C", "2i", 0.2657, 0.6532, 0.5942], ["C", "2i", 0.2613, 0.9154, 0.0205], ["C", "2i", 0.2689, 0.6599, 0.912], ["C", "2i", 0.2837, 0.8402, 0.9342], ["C", "2i", 0.2905, 0.1781, 0.3631], ["H", "2i", 0.0318, 0.8716, 0.6932], ["H", "2i", 0.0113, 0.353, 0.2452], ["H", "2i", 0.0913, 0.9869, 0.6032], ["H", "2i", 0.0994, 0.2027, 0.4846], ["H", "2i", 0.1284, 0.4635, 0.5454], ["H", "2i", 0.1682, 0.514, 0.3935], ["H", "2i", 0.2054, 0.2175, 0.664], ["H", "2i", 0.1975, 0.8633, 0.1555], ["H", "2i", 0.2235, 0.4069, 0.9659], ["H", "2i", 0.2391, 0.9518, 0.4349], ["H", "2i", 0.2759, 0.0552, 0.0351], ["H", "2i", 0.291, 0.6045, 0.8439], ["H", "2i", 0.3227, 0.6725, 0.5278], ["H", "2i", 0.3381, 0.4159, 0.2978], ["H", "2i", 0.3905, 0.6351, 0.6375], ["H", "2i", 0.3634, 0.2502, 0.7808], ["H", "2i", 0.3416, 0.0786, 0.3027], ["H", "2i", 0.4015, 0.324, 0.5615], ["H", "2i", 0.4372, 0.1353, 0.3971], ["O", "2i", 0.0499, 0.6086, 0.2074], ["O", "2i", 0.2377, 0.3075, 0.1264], ["O", "2i", 0.3208, 0.9017, 0.7868], ["O", "2i", 0.3666, 0.3406, 0.734], ["O", "2i", 0.3524, 0.1063, 0.8828], ["N", "2i", 0.3221, 0.9562, 0.8628]], "relaxed_in": "r²SCAN+rVV10", "starting_structure": "a measured one from the Crystallography Open Database"}, "ground_state": {"method": "r²SCAN+rVV10", "program": "dft", "energy_above_hull_meV_per_atom": 244, "magnetic_order": "none"}, "notes_on_the_results": {"notes": ["Without the coupling, neither edge is a threefold level that lies clear of the other bands, so no split-off energy is given.", "The remaining notes are on the crystal's structure and ground state.", "Its volume ends 8% smaller than in the measured structure from which it began. The calculation leaves out thermal and zero-point expansion."]}, "run_times": {"this_property": ["r²SCAN single point, 2 runs (80 atoms): 10 s (18 k-points) and 35 s (60 k-points) on 16 vCPUs (Intel Xeon).", "r²SCAN single point with band energies, 2 runs (80 atoms, 18 k-points): 33 s (bands at 70 k-points) and 36 s (bands at 32 k-points) on 16 vCPUs.", "r²SCAN+SOC single point with band energies (80 atoms, 18 k-points, with a search for the band edges over many further k-points): 69 s on 16 vCPUs (Intel Xeon).", "Together these used 49 vCPU-minutes."]}}